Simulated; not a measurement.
{"formula": "HfTi5In6", "space_group": "Immm", "property": "Bader charges", "method": {"name": "r²SCAN, with Bader's analysis of the density", "program": "our DFT code", "known_error": "In our tests on over 100 crystals, our DFT code's and VASP's mean charges of an element differed by 0.01 e in the median, and by about 0.3 e at most, in perchlorates, where our DFT code's match a calculation with all the electrons."}, "notes": ["A Bader charge is not an oxidation state: in a salt it's usually smaller, and in an alloy it also counts how the atoms share the space.", "Our own script averages the atoms' charges, and gives any maximum of the density on a bond between two like atoms of a non-metal or metalloid to those atoms.", "Electrons between the atoms, as in an electride, count as an atom's unless the density has a maximum there.", "The values leave out spin–orbit coupling.", "The remaining notes are on the crystal's structure and ground state.", "r²SCAN can give a metal moments that are too large, or that the real one lacks, and can choose the wrong order."], "caution": "The crystal's structure or ground state is in some doubt; see the notes after the results.", "values": {"mean_charges_e": {"Hf": 0.8, "Ti": 0.87, "In": -0.86}, "mean_basin_volumes_Å3": {"Hf": 18.4, "Ti": 14.1, "In": 24.5}}, "structure": {"cell": {"a": 4.227, "b": 8.746, "c": 12.747}, "sites": [["Hf", "2a", 0, 0, 0], ["Ti", "2d", 0.5, 0, 0.5], ["Ti", "4i", 0, 0, 0.3326], ["Ti", "4j", 0.5, 0, 0.1692], ["In", "4h", 0, 0.2467, 0.5], ["In", "8l", 0, 0.2516, 0.1678]], "relaxed_in": "r²SCAN", "starting_structure": "a calculated one from the Alexandria database"}, "ground_state": {"method": "r²SCAN", "program": "our DFT code", "energy_above_hull_meV_per_atom": 1, "magnetic_order": "antiferromagnetic"}, "notes_on_the_results": {"notes": ["The remaining notes are on the crystal's structure and ground state.", "In its magnetic order, a distortion strains the crystal by up to 0.6% and shifts atoms by up to 0.01 Å, which is averaged out in the structure that is given."]}, "run_times": {"this_property": ["Our DFT code, r²SCAN single point with Bader charges (24 atoms, 192 k-points, spin-polarised): 5.1 min on 16 vCPUs (AMD EPYC)."]}}